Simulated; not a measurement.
{"formula": "CsNa2Cu3As2", "space_group": "R-3m", "property": "relaxed structure and formation energy", "method": {"name": "r²SCAN", "program": "dft", "known_error": "On compounds other than oxides and halides in our tests, it missed measured formation enthalpies by 0.06 eV per atom and volumes by 1.6% on average. Its competing phases and elements may have used any of our builds. Put on one zero, their energies agreed within 0.13 meV per atom in nine of ten, but about one magnetic run in fifty ended in another state."}, "notes": ["A learned potential took the relaxation's first steps, and DFT finished it. No distortion of lower symmetry was looked for, except any that an order of spins or orbitals brings, so the crystal may be unstable against one.", "The hull is built from a list of measured and predicted phases of these elements, in the same method. Most of those were relaxed by a learned potential and then loosely by DFT, which in a few left the potential's cell as it was.", "In our tests the cohesive energies of 22 transition metals missed by 0.4 eV per atom on average, and a compound carries its elements' errors in proportion.", "The formation energy is relative to bcc Cs, bcc Na, fcc Cu and black As (not its usual form).", "Our list of phases has no other structure of this formula, so none was compared."], "caution": "Some of these results are doubtful; see the notes after them.", "structure": {"cell": {"a": 5.262, "c": 24.19}, "sites": [["Cs", "3a", 0, 0, 0], ["Na", "6c", 0, 0, 0.4324], ["Cu", "9d", 0.5, 0, 0.5], ["As", "6c", 0, 0, 0.2412]], "relaxed_in": "r²SCAN", "before_relaxation": {"source": "a calculated one, made by putting other elements into a structure from the Materials Project or the Crystallography Open Database and relaxing it with the learned potential PET-OMat", "space_group": "R-3m", "cell": {"a": 5.37, "c": 23.443}, "sites": [["Cs", "3a", 0, 0, 0], ["Na", "6c", 0, 0, 0.4309], ["Cu", "9d", 0.5, 0, 0.5], ["As", "6c", 0, 0, 0.2437]]}}, "values": {"formation_energy_eV_per_atom": -0.388, "energy_above_hull_meV_per_atom": 0, "cohesive_energy_eV_per_atom": 2.92, "band_gap_eV": 0.56, "gap_is_direct": true, "least_direct_gap_eV": 0.56, "density_g_per_cm3": 4.46, "volume_Å3_per_atom": 24.17, "magnetic_order": "none", "dimensions_of_bonding": 3, "is_polar": false, "nearest_neighbours_Å": {"Cu–As": 2.36, "Na–As": 3.04, "Cs–As": 3.77}, "neighbours": {"Cs": "6 As at 3.77 Å [CsAs₆ octahedron]", "Na": "3 As at 3.04 Å [NaAs₃ trigonal plane]", "Cu": "2 As at 2.36 Å (180° apart) and 4 Cu at 2.63 Å", "As": "3 Cu at 2.36 Å, 3 Na at 3.04 Å and 3 Cs at 3.77 Å"}, "shortest_distances_of_other_pairs_Å": {"Na–Cu": 3.1, "Na–Na": 3.27, "Cs–Na": 3.87}, "lowest_mixture_of_other_formulas": [{"formula": "Na2CuAs", "space_group": "Cmcm", "share_of_atoms": 0.5, "formation_energy_eV_per_atom": -0.467, "structure_is_from": "the Materials Project"}, {"formula": "CsAs", "space_group": "P2_12_12_1", "share_of_atoms": 0.25, "formation_energy_eV_per_atom": -0.594, "structure_is_by_analogy": true}, {"formula": "Cu", "share_of_atoms": 0.25}], "energy_above_that_mixture_meV_per_atom": -6}, "notes_on_the_results": {"notes": ["With a gap as narrow as this crystal's, r²SCAN can put the wrong valley lowest, as it does in Ge.", "Through its 3 As, Na shares corners with 6 Na (Na–As–Na 120°). That count leaves out Cs and Cu.", "The CsAs in the mixture lies 25 meV per atom below a measured form, which is in space group P-62m (COD 7222736).", "The relaxed crystal is itself among the listed phases, one built by analogy with a form of CsK₂Cu₃As₂.", "No moments survive from a start with parallel spins.", "The band gap is direct, at the zone-boundary point k = (0, 0, 1.5). Here k is in the reciprocal axes of the conventional cell.", "At its size, the gap in r²SCAN is typically 20 to 40% too narrow, by our tests, and can be under half the real one."]}, "run_times": {"relaxation_and_ground_state": ["The learned potential PET-MAD, first guess at the structure, which DFT may not use (8 atoms): 11 s on 4 vCPUs (Intel Xeon).", "r²SCAN single point, 2 runs (8 atoms): 9 s (49 k-points, spin-polarised) and 11 s (196 k-points) on 4 vCPUs (Intel Xeon).", "r²SCAN relaxation (8 atoms, 49 k-points, 4 steps): 8 s on 4 vCPUs (Intel Xeon).", "r²SCAN single point with band energies, 2 runs (8 atoms, 108 k-points): 8 s (bands at 12 k-points) and 24 s (bands at 90 k-points) on 4 vCPUs (Intel Xeon).", "Together these used 4.7 vCPU-minutes."]}}